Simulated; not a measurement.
{"formula": "Mg3AuBi", "space_group": "P2_1/m", "property": "orbital make-up of the electronic states", "method": {"name": "r²SCAN, with Löwdin's projections of the states", "program": "our DFT code", "known_error": "In our tests on 61 crystals, our DFT code and VASP agreed within 0.05 eV on a centre and 1 point on a share nine times in ten, but another choice of orbitals often changes a share by 10 to 60% of itself, and typically moves a centre by 0.1 eV, or by 0.3 for an early metal's d and 0.7 for a metal's p."}, "notes": ["Our DFT code projects the states on free atoms' orbitals, made orthogonal by Löwdin's method, and our own script averages over energy, so counts and shares are approximate.", "A shell's centre is the mean energy of the middle 80% of its filled states, over all its element's atoms, and its marks are the means around their 10% and 90% points. Its count includes its share of the bonds, so a formally empty shell has one too.", "Energies are from the Fermi level, and states are counted down to −12 eV, or −17 for Bi 6s and Bi 6p. A shell may have gaps between its marks, so its centre is a mean and needn't be a level. Weight in a distant band can pull a mark far out, and the centre too.", "Densities of states are of both spins, and are converged to about 5%, except beside narrow peaks and in dips. Those at the Fermi level are averaged over about 0.1 eV, so beside a steep edge they take in its tail.", "These states are calculated without spin–orbit coupling, which would split Au 5d and Bi 6p."], "caution": "Some of these results are doubtful; see the notes after them.", "values": {"filled_shells": {"Au 5d": {"electrons_per_atom": 9.8, "centre_eV": -5.34, "lower_mark_eV": -6.4, "upper_mark_eV": -4.2}, "Bi 6s": {"electrons_per_atom": 1.9, "centre_eV": -11.5, "lower_mark_eV": -11.8, "upper_mark_eV": -8.1}, "Bi 6p": {"electrons_per_atom": 4.7, "centre_eV": -3.0, "lower_mark_eV": -5.3, "upper_mark_eV": -1.3}}, "states_at_the_fermi_level_per_eV_per_atom": 0.31, "mean_states_per_eV_per_atom_in_ranges_from_the_fermi_level": {"−1.5 to 0 eV": 0.26, "−0.3 to 0 eV": 0.27, "0 to 0.3 eV": 0.35, "0 to 1.5 eV": 0.37}, "shares_at_the_fermi_level_percent": {"Bi 6p": 14, "Au 5d": 3, "Bi 6s": 1, "the rest": 82}, "states_at_the_fermi_level_per_eV_per_atom_of_its_element": {"Au 5d": 0.044, "Bi 6s": 0.021, "Bi 6p": 0.22}}, "structure": {"cell": {"a": 7.361, "b": 4.397, "c": 7.717, "beta": 110.82}, "sites": [["Mg", "2e", 0.021, 0.25, 0.2197], ["Mg", "2e", 0.3301, 0.25, 0.9539], ["Mg", "2e", 0.6815, 0.25, 0.3877], ["Au", "2e", 0.0807, 0.25, 0.6176], ["Bi", "2e", 0.667, 0.25, 0.7865]], "relaxed_in": "r²SCAN", "starting_structure": "a calculated one from the Alexandria database"}, "ground_state": {"method": "r²SCAN", "program": "our DFT code", "energy_above_hull_meV_per_atom": 94, "magnetic_order": "none"}, "notes_on_the_results": {"notes": ["Within 1.5 eV of the Fermi level the density of states, per eV and atom and averaged over about 0.1 eV, is highest (0.40) at +0.95 eV. Within 1.5 eV of the Fermi level it is lowest (0.21) at −0.45 eV.", "The rest of the states lies in shells that aren't named, such as most elements' outer s, or in no orbital, as between the atoms. At the Fermi level it is so large that the named shells are a poor description. Most metals' empty p shells aren't projected on, so their neighbours' counts and shares take in part of that weight."]}, "run_times": {"this_property": ["Our DFT code, r²SCAN single point with density of states (10 atoms, 200 k-points, 1,350-point k-mesh for the density of states): 35 s on 16 vCPUs (AMD EPYC)."]}}